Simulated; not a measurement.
{"formula": "TbCo2Si2", "space_group": "I4/mmm", "property": "orbital make-up of the electronic states", "method": {"name": "r²SCAN, with Löwdin's projections of the states", "program": "our DFT code", "known_error": "In our tests on 61 crystals, our DFT code and VASP agreed within 0.05 eV on a centre and 1 point on a share nine times in ten, but another choice of orbitals often changes a share by 10 to 60% of itself, and typically moves a centre by 0.1 eV, or by 0.3 for an early metal's d and 0.7 for a metal's p."}, "notes": ["Our DFT code projects the states on free atoms' orbitals, made orthogonal by Löwdin's method, and our own script averages over energy, so counts and shares are approximate.", "A shell's centre is the mean energy of the middle 80% of its filled states, over all its element's atoms, and its marks are the means around their 10% and 90% points. Its count includes its share of the bonds, so a formally empty shell has one too.", "Energies are from the Fermi level, and states are counted down to −12 eV, or −17 for Tb 5d and Si 3p. A shell may have gaps between its marks, so its centre is a mean and needn't be a level. Weight in a distant band can pull a mark far out, and the centre too.", "Densities of states are of both spins, and are converged to about 5%, except beside narrow peaks and in dips. Those at the Fermi level are averaged over about 0.1 eV, so beside a steep edge they take in its tail.", "The rest of the states lies in shells that aren't named, such as most elements' outer s, or in no orbital, as between the atoms. Most metals' empty p shells aren't projected on, so their neighbours' counts and shares take in part of that weight.", "The d shell of Tb is wide enough to take in part of the neighbours' states, so its weight in the filled states and at the Fermi level can be too high.", "The remaining notes are on the crystal's structure and ground state.", "Tb is calculated as trivalent, with its 4f electrons held in the core, so their moment and levels are left out. Its PAW file is pslibrary's, regenerated with an added f projector that was set by agreement with VASP."], "structure": {"cell": {"a": 3.855, "c": 9.74}, "sites": [["Tb", "2a", 0, 0, 0], ["Co", "4d", 0, 0.5, 0.25], ["Si", "4e", 0, 0, 0.3701]], "relaxed_in": "r²SCAN", "starting_structure": "a measured one from the Crystallography Open Database"}, "values": {"filled_shells": {"Tb 5d": {"electrons_per_atom": 2.3, "centre_eV": -3.11, "lower_mark_eV": -8.4, "upper_mark_eV": -0.5}, "Co 3d": {"electrons_per_atom": 8.0, "centre_eV": -2.18, "lower_mark_eV": -4.0, "upper_mark_eV": -1.0}, "Si 3p": {"electrons_per_atom": 2.9, "centre_eV": -3.75, "lower_mark_eV": -6.4, "upper_mark_eV": -1.6}}, "states_at_the_fermi_level_per_eV_per_atom": 0.44, "mean_states_per_eV_per_atom_in_ranges_from_the_fermi_level": {"−1.5 to 0 eV": 0.76, "−0.3 to 0 eV": 0.36, "0 to 0.3 eV": 0.57, "0 to 1.5 eV": 0.55}, "shares_at_the_fermi_level_percent": {"Co 3d": 54, "Tb 5d": 21, "Si 3p": 16, "the rest": 9}, "states_at_the_fermi_level_per_eV_per_atom_of_its_element": {"Tb 5d": 0.47, "Co 3d": 0.59, "Si 3p": 0.17}}, "ground_state": {"method": "r²SCAN", "program": "our DFT code", "energy_above_hull_meV_per_atom": 0, "magnetic_order_without_4f_moments": "none"}, "notes_on_the_results": {"notes": ["Within 1.5 eV of the Fermi level the density of states, per eV and atom and averaged over about 0.1 eV, is highest (1.69) at the lower end of that range. Within 1.5 eV of the Fermi level it is lowest (0.24) at the upper end of that range."]}, "run_times": {"this_property": ["Our DFT code, r²SCAN single point with density of states (5 atoms, 10×10×10 k-mesh, 18×18×18 k-mesh for the density of states): 23 s on 4 vCPUs (AMD EPYC)."]}}